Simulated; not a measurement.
{"formula": "MnFeSe2", "space_group": "P-4m2", "property": "band gap and magnetic moments under pressure", "method": {"name": "r²SCAN+rVV10, from cells of slightly less and more volume with the shape and atoms relaxed, at 0 K", "program": "dft", "known_error": "In our tests of r²SCAN on nine mostly stiff crystals without moments, the gap's dE/d ln V was on average 1.0 eV from the measured one and its dE/dP 7 meV per GPa, though a soft crystal's error per GPa can be many times that, and those tests say nothing of a magnet's slopes."}, "notes": ["Its molecules, chains or layers are only weakly bound to one another, so the modulus, and any slope per GPa, is rough.", "The remaining notes are on the crystal's structure and ground state.", "r²SCAN's large moments can open a gap in a chalcogenide or pnictide of Fe, Co or Ni that is really a metal, as FeSe is, though a real gap may also be over twice as wide.", "r²SCAN+rVV10 can choose the wrong magnetic order, or give one to a crystal that really has none."], "caution": "Some of these results are doubtful; see the notes after them.", "structure": {"cell": {"a": 3.998, "c": 5.512}, "sites": [["Mn", "1a", 0, 0, 0], ["Fe", "1b", 0.5, 0.5, 0], ["Se", "2g", 0, 0.5, 0.2641]], "relaxed_in": "r²SCAN+rVV10", "starting_structure": "a calculated one from the Alexandria database"}, "values": {"gap_slope_with_pressure_meV_per_GPa": -23.0, "gap_slope_with_log_volume_eV": 0.51, "least_direct_gap_slope_with_log_volume_eV": 0.51, "log_moment_slope_with_log_volume": 0.19, "hydrostatic_bulk_modulus_GPa": 22.1}, "ground_state": {"method": "r²SCAN+rVV10", "program": "dft", "energy_above_hull_meV_per_atom": 87, "band_gap_eV": 0.5, "magnetic_order": "antiferromagnetic"}, "notes_on_the_results": {"notes": ["With 2% less and more volume (steps of 0.02 in ln V), and the shape and atoms relaxed, in the same magnetic order, the pressure changes by +0.48 and −0.40 GPa, which is a bulk modulus of 22.1 GPa. Each 1% of volume changes a by 0.15% and c by 0.69%.", "The r²SCAN+rVV10 gap changes by −11 meV when squeezed and by +10 meV when stretched, so dE/d ln V is 0.51 eV and dE/dP is −23.0 meV per GPa.", "The gap stays direct, so the least direct gap has nearly the same slope.", "The integral of the spin density's size, which is 1.92 μB per atom, changes by −0.39% when squeezed and by +0.36% when stretched, so d ln m/d ln V is 0.19.", "A slope of under 1 eV in the volume is within the method's error, so even its sign is unsure.", "The remaining notes are on the crystal's structure and ground state.", "The crystal's relaxation moved far from the starting structure.", "In its magnetic order, a distortion strains the crystal by up to 1.7% and shifts atoms by up to 0.07 Å, which is averaged out in the structure that is given."]}, "run_times": {"this_property": ["r²SCAN+rVV10 relaxation in a fixed cell, 6 runs (16 atoms, 120 k-points, spin-polarised): from 21 s (1 step) to 51 s (5 steps) on 16 vCPUs (AMD EPYC), summing to 3.5 min.", "r²SCAN+rVV10 single point with band energies, 3 runs (16 atoms, 120 k-points, spin-polarised): from 25 s (bands at 24 k-points) to 34 s (bands at 38 k-points) on 16 vCPUs (AMD EPYC), summing to 90 s.", "Together these used 80 vCPU-minutes."]}}